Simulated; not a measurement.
{"formula": "CaYAu2In4", "space_group": "Amm2", "property": "optical response and colour of a metal", "method": {"name": "r²SCAN", "program": "dft", "known_error": "In our tests on 21 metals, its reflectance near 633 nm missed the measured one by 4 percentage points in the median, but by 19 to 28 in copper, TiN and AuAl₂, and in an earlier test by 38 in VN."}, "notes": ["The spectrum is that of independent particles, without local fields or spin–orbit coupling. The free electrons' damping isn't calculated, but taken as 0.1 eV. The transitions between bands are smeared by 0.1 eV, and their lifetimes, which would smooth peaks and dips, are left out.", "A reflectance is a flat surface's at normal incidence, and the colour is that of its mirror reflection in daylight. They and ε are means over polarisations. The film is free-standing and has that mean ε, and the sunlight is AM1.5G. The sphere is far smaller than the wavelength, and a value for a range is a mean over photon energy.", "r²SCAN puts the filled d bands of Au too high, so any transitions from them begin too low, in a true metal by some tenths of an eV.", "The lowest plasmon is taken as the first energy at which ε₁ rises through zero with an ε₂ under 2, or under 5 if that zero is sharp. The strongest peak of energy loss can lie far higher. Over 8 eV ε₁ often grazes zero, so the plasmon can be many eV wide, and another zero could have counted. Its energy hasn't been tested against measurement."], "values": {"unscreened_plasma_energy_of_free_electrons_eV": 3.55, "least_unscreened_plasma_energy_over_polarisations_eV": 3.2, "polarisation_of_plasmon_and_onset": "along b", "lowest_plasmon_eV": 11.73, "interband_onset_eV": null, "reflectance_percent": {"450 nm": 61, "550 nm": 61, "633 nm": 60, "650 nm": 60}, "permittivity_at_633_nm": {"ε1": -2.1, "ε2": 27}, "interband_ε2": {"0.5 eV": 38, "0.75 eV": 23, "1 eV": 35, "1.25 eV": 36, "1.5 eV": 35, "2 eV": 27, "3 eV": 14, "5 eV": 4.5}, "plasmonic_quality_−ε1/ε2_at_633_nm": 0.08, "colour_CIELAB": {"L*": 82, "a*": 0, "b*": 0, "C*": 0}, "sunlight_absorbed_by_an_opaque_piece_percent": 40, "daylight_through_a_10_nm_film_percent": 17, "width_of_hyperbolic_range_eV": 0.0, "absorption_of_a_small_sphere_in_water_um2_per_um3": {"400 to 700 nm": 13, "700 to 1350 nm": 3.9}, "mean_interband_ε2_from_800_to_2500_nm": 32}, "structure": {"cell": {"a": 7.471, "b": 4.578, "c": 10.82}, "sites": [["Ca", "2a", 0, 0, 0], ["Y", "2b", 0.5, 0, 0.155], ["Au", "2a", 0, 0, 0.2865], ["Au", "2b", 0.5, 0, 0.8688], ["In", "4c", 0.2017, 0, 0.7092], ["In", "4c", 0.3001, 0, 0.444]], "relaxed_in": "r²SCAN", "starting_structure": "a calculated one from the Open Quantum Materials Database"}, "ground_state": {"method": "r²SCAN", "program": "dft", "energy_above_hull_meV_per_atom": 21, "magnetic_order": "none"}, "notes_on_the_results": {"notes": ["The free electrons' plasma energy is 3.55 eV (3.5 along a, 3.9 along b and 3.2 along c). The plasmon is given for light polarised along b, where the crystal conducts best. That polarisation's ε₁ first rises through zero at 0.80 eV, but with an ε₂ of 21 that is too damped to count as a plasmon. The lowest zero that is sharp, or has little loss, is the plasmon at 11.73 eV.", "Up to 8 eV, the mean ε₂ of the transitions between bands has a local peak of 36 at 1.2 eV. For light polarised along b, the ε₂ of the transitions between bands is already over 1 at 0.3 eV, the lowest energy that is looked at, so no onset is given. A clear window, in which it stays under 1 just above the plasmon, is looked for only where the plasmon lies under 5 eV.", "At 633 nm, by axis, ε is −1.5 + 26i along a, 6.0 + 25i along b and −11 + 31i along c. Depending on the polarisation, it reflects 59% along a, 54% along b and 67% along c, a contrast of 13 points.", "The absorption of a small sphere of it in water has no strong, clear peak between 0.5 and 5 eV, but rises to 103 μm² per μm³ by 5 eV. The sphere's plasmon needs ε₁ near −3.5 and a small ε₂.", "From 1.56 eV to 2.48 eV, ε₁ is negative for one polarisation and positive for another, and that is the widest of several such stretches. But to count as hyperbolic it has to be larger in size than ε₂ in both, and no such range is 0.05 eV wide. Within that stretch it comes nearest at 1.88 eV, where ε is −1.8 + 27i along a, 6.9 + 25i along b and −10 + 35i along c."]}, "run_times": {"this_property": ["r²SCAN single point with independent-particle optics (8 atoms, 320 k-points, 80-point k-mesh for the optics, 119 bands, k·p interpolation between the k-points): 91 s on 4 vCPUs (AMD EPYC)."]}}